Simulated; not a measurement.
{"formula": "NaTiSnCl6", "space_group": "C2/c", "property": "relaxed structure and formation energy", "method": {"name": "r²SCAN+U+rVV10 (U = 1.4 eV on Ti)", "program": "dft", "known_error": "On oxides and halides with a U in our tests, it missed measured formation enthalpies by 0.03 eV per atom and volumes by 2% on average. Its competing phases and elements may have used any of our builds. Put on one zero, their energies agreed within 0.13 meV per atom in nine of ten, but about one magnetic run in fifty ended in another state."}, "notes": ["A learned potential took the relaxation's first steps, and DFT finished it. No distortion of lower symmetry was looked for, except any that an order of spins or orbitals brings, so the crystal may be unstable against one.", "The values with spin–orbit coupling rest on a further run, with no atom moved and the spins started along c. All the others leave it out.", "The hull is built from a list of measured and predicted phases of these elements, in the same method. Most of those were relaxed by a learned potential and then loosely by DFT, which in a few left the potential's cell as it was.", "The energies of the metals with a U, and of O₂, F₂ and Cl₂, each have a shift that is fitted to measured formation enthalpies.", "A label such as Cl1 counts that element's sites, in the structure's order.", "The crystal's structure is within 0.1 Å of space group P-31c.", "Through its 6 Cl, Na shares edges with 3 Ti, and corners with 6 Sn. Through its 6 Cl, Ti shares edges with 3 Na, and corners with 6 Sn. Through its 6 Cl, Sn shares corners with 6 Na and 6 Ti.", "The formation energy is relative to bcc Na, Ti's fitted energy, grey Sn and Cl₂'s fitted energy.", "Our list of phases has no other structure of this formula, so none was compared.", "In our tests on five chlorides and bromides, the gap in r²SCAN with a U was up to 1.5 eV too narrow.", "r²SCAN+U+rVV10 can choose the wrong magnetic order, or give one to a crystal that really has none.", "A U can give moments to a compound with one d electron that really has none, as it does the metal SrVO₃, and VO₂, whose ions really pair.", "With a U, an order of the d orbitals can distort a crystal far more than it really does."], "caution": "Some of these results are doubtful; see the notes after them.", "structure": {"cell": {"a": 6.699, "b": 11.525, "c": 11.831, "beta": 90.05}, "sites": [["Na", "4e", 0, 0.3333, 0.25], ["Ti", "4e", 0, 0.6666, 0.25], ["Sn", "4a", 0, 0, 0], ["Cl", "8f", 0.1439, 0.4833, 0.8704], ["Cl", "8f", 0.1544, 0.1866, 0.8695], ["Cl", "8f", 0.2002, 0.1696, 0.3695]], "relaxed_in": "r²SCAN+U+rVV10 (U = 1.4 eV on Ti)", "before_relaxation": {"source": "a calculated one from the Alexandria database", "space_group": "P-31c", "cell": {"a": 6.786, "c": 11.958}, "sites": [["Na", "2c", "1/3", "2/3", 0.25], ["Ti", "2d", "2/3", "1/3", 0.25], ["Sn", "2b", 0, 0, 0], ["Cl", "12i", 0.0387, 0.3742, 0.632]]}}, "values": {"formation_energy_eV_per_atom": -1.656, "energy_above_hull_meV_per_atom": 36, "band_gap_eV": 1.66, "gap_is_direct": true, "least_direct_gap_eV": 1.66, "density_g_per_cm3": 2.93, "volume_Å3_per_atom": 25.37, "magnetic_order": "antiferromagnetic", "kind_of_order_is_decided_in_this_method": false, "net_moment_μB_per_formula_unit": 0.0, "formation_energy_with_spin_orbit_eV_per_atom": -1.652, "band_gap_with_spin_orbit_eV": 1.66, "dimensions_of_bonding": 3, "is_polar": false, "nearest_neighbours_Å": {"Ti–Cl": 2.43, "Na–Cl": 2.71, "Sn–Cl": 2.83}, "neighbours": {"Na": "6 Cl (2 at 2.71 and 4 at 2.72 Å) [NaCl₆ octahedron, angles 78 to 95°]", "Ti": "6 Cl (2 at 2.43, 2 at 2.44 and 2 at 2.46 Å) [TiCl₆ octahedron]", "Sn": "6 Cl (2 at 2.83 and 4 at 2.84 Å) [SnCl₆ octahedron, angles 86 to 94°]", "Cl1": "1 Ti at 2.44 Å, 1 Na at 2.72 Å and 1 Sn at 2.84 Å", "Cl2": "1 Ti at 2.43 Å, 1 Na at 2.72 Å and 1 Sn at 2.84 Å", "Cl3": "1 Ti at 2.46 Å, 1 Na at 2.71 Å and 1 Sn at 2.83 Å"}, "shortest_distances_of_other_pairs_Å": {"Na–Ti": 3.84}, "lowest_mixture_of_other_formulas": [{"formula": "TiCl3", "space_group": "P-1", "share_of_atoms": 0.444, "formation_energy_eV_per_atom": -1.898, "structure_is_from": "the Materials Project"}, {"formula": "NaSn2Cl5", "space_group": "Pnnm", "share_of_atoms": 0.444, "formation_energy_eV_per_atom": -1.386, "structure_is_from": "the Materials Project"}, {"formula": "NaCl", "space_group": "Fm-3m", "share_of_atoms": 0.111, "formation_energy_eV_per_atom": -2.091, "structure_is_from": "the Materials Project"}], "energy_above_that_mixture_meV_per_atom": 36}, "notes_on_the_results": {"notes": ["The lowest orders that were compared lie within 1 meV per magnetic atom of each other, so in this method the crystal would order only below about 10 K, if at all, unless other pairs of spins couple more strongly.", "The crystal's relaxation began in space group P-31c with 18 atoms in the primitive cell, and didn't keep that symmetry.", "The magnetic order is undecided, since the lowest states are too close to rank with confidence.", "The gap depends on the order: in r²SCAN+U+rVV10 and on the same k-points, another state, with a net moment of 1.0 μB per formula unit, has a gap that is 0.28 eV narrower.", "Occupations of the d shells' natural orbitals, out of 1 for each spin, with U = 1.4 eV on Ti: Ti, majority 0.98, 0.26, 0.24, 0.11, 0.10 and minority 0.23, 0.22, 0.09 × 2, 0.07.", "The electrons with a U may settle in several states, and this is the lowest that a search found in this cell. The orbitals with a U have less symmetry than the starting structure, and the atoms were free to follow.", "The band gap is direct, at the zone-boundary point k = (0, 1, 0). The valence bands are as high at the zone-boundary point k = (0, 1, 0.5), to within 0.01 eV. Here k is in the reciprocal axes of the conventional cell."]}, "run_times": {"relaxation_and_ground_state": ["The learned potential PET-MAD, first guess at the structure, which DFT may not use (18 atoms): 17 s on 4 vCPUs (Intel Xeon).", "r²SCAN+U+rVV10 single point (18 atoms, 32 k-points, spin-polarised): 86 s on 4 vCPUs (Intel Xeon).", "r²SCAN+U+rVV10 search for the lowest filling of the orbitals, 3 runs (18 atoms, 12 k-points, spin-polarised, light settings): 36 s to 11 min each on 4 vCPUs (Intel Xeon), summing to 20 min.", "r²SCAN+U+rVV10 single point, 12 runs (18 atoms): from 15 s (18 k-points, light settings) to 88 s (32 k-points, spin-polarised) on 4 vCPUs (Intel Xeon), summing to 7.5 min.", "r²SCAN+U+rVV10 single point, 11 runs (spin-polarised): from 7 s (18 atoms, 24 k-points) to 19 s (36 atoms, 8 k-points, light settings) on 16 vCPUs, summing to 2.4 min.", "r²SCAN+U+rVV10 relaxation, 5 runs (18 atoms, spin-polarised): from 14 s (24 k-points, 2 steps) to 2.1 min (24 k-points, 13 steps) on 16 vCPUs (Intel Xeon), summing to 4.2 min.", "r²SCAN+U+rVV10 single point with band energies, 3 runs (18 atoms, spin-polarised): from 10 s (18 k-points, bands at 10 k-points) to 41 s (108 k-points, bands at 54 k-points) on 16 vCPUs (Intel Xeon), summing to 84 s.", "r²SCAN+U+rVV10+SOC single point with band energies (18 atoms, 18 k-points, bands at 10 k-points): 51 s on 16 vCPUs (Intel Xeon).", "Together these used 4.3 vCPU-hours."]}}